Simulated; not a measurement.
{"formula": "V6MoFe", "space_group": "Cmmm", "property": "relaxed structure and formation energy", "method": {"name": "r²SCAN", "program": "dft", "known_error": "On magnetic metals in our tests, it missed measured formation enthalpies by 0.08 eV per atom and volumes by 2% on average. Its competing phases and elements may have used any of our builds. Put on one zero, their energies agreed within 0.13 meV per atom in nine of ten, but about one magnetic run in fifty ended in another state."}, "notes": ["A learned potential took the relaxation's first steps, and DFT finished it. No distortion of lower symmetry was looked for, except any that an order of spins or orbitals brings, so the crystal may be unstable against one.", "The hull is built from a list of measured and predicted phases of these elements, in the same method. Most of those were relaxed by a learned potential and then loosely by DFT, which in a few left the potential's cell as it was.", "In our tests the cohesive energies of 22 transition metals missed by 0.4 eV per atom on average, and a compound carries its elements' errors in proportion.", "The states at the Fermi level are averaged over about 0.1 eV.", "A label such as V1 counts that element's sites, in the structure's order.", "The formation energy is relative to bcc V, bcc Mo and ferromagnetic bcc Fe.", "Our list of phases has no other structure of this formula, so none was compared.", "r²SCAN puts the magnetic metals Cr, Fe and Co too low in energy beside many of their compounds, so one that has been made can seem unstable, most of all where that element is among its competing phases. In our tests, the formation energies of CoSb, Co₂P, Zr₂Co, HfCo₂, FeGe, FeSi and Cr₃Si lay about 0.1 to 0.2 eV per atom above measured ones, but those of Pt's alloys with Cr or Fe (CrPt₃, FePt, FePt₃ and Fe₃Pt) lay about as far below.", "r²SCAN can give a metal moments that are too large, or that the real one lacks, and can choose the wrong order."], "caution": "Some of these results are doubtful; see the notes after them.", "values": {"formation_energy_eV_per_atom": -0.052, "energy_above_hull_meV_per_atom": 32, "cohesive_energy_eV_per_atom": 4.84, "band_gap_eV": 0.0, "states_at_fermi_level_per_eV_per_atom": 1.05, "unenhanced_sommerfeld_coefficient_mJ_per_K2_per_mol_of_atoms": 2.47, "density_g_per_cm3": 7.23, "volume_Å3_per_atom": 13.13, "magnetic_order": "ferrimagnetic", "kind_of_order_is_decided_in_this_method": false, "net_moment_μB_per_formula_unit": 0.15, "dimensions_of_bonding": 3, "is_polar": false, "nearest_neighbours_Å": {"V–Fe": 2.54, "V–V": 2.55, "V–Mo": 2.56}, "neighbours": {"V1": "10 V (4 at 2.55, 2 at 2.96 and 4 at 2.98 Å), 2 Mo at 2.60 Å and 2 Fe at 2.60 Å", "V2": "2 Fe at 2.54 Å, 2 Mo at 2.56 Å and 10 V at 2.57 to 3.00 Å", "V3": "10 V (8 at 2.55 to 2.63 and 2 at 2.96 Å), 2 Fe at 2.96 Å and 2 Mo at 2.99 Å", "Mo": "12 V (4 at 2.56, 4 at 2.60 and 4 at 2.99 Å) and 2 Fe at 2.96 Å", "Fe": "12 V (4 at 2.54, 4 at 2.60 and 4 at 2.96 Å) and 2 Mo at 2.96 Å"}, "lowest_mixture_of_other_formulas": [{"formula": "V3Fe", "space_group": "P4/mmm", "share_of_atoms": 0.5, "formation_energy_eV_per_atom": -0.085, "structure_is_by_analogy": true}, {"formula": "V3Mo2", "space_group": "R-3m", "share_of_atoms": 0.275, "formation_energy_eV_per_atom": -0.121, "structure_is_by_analogy": true}, {"formula": "V14Mo", "space_group": "P-1", "share_of_atoms": 0.225, "formation_energy_eV_per_atom": -0.04, "structure_is_from": "our own calculations"}], "energy_above_that_mixture_meV_per_atom": 32}, "structure": {"cell": {"a": 5.921, "b": 8.538, "c": 4.156}, "sites": [["V", "4e", 0.25, 0.25, 0], ["V", "4h", 0.2535, 0, 0.5], ["V", "4j", 0, 0.2525, 0.5], ["Mo", "2a", 0, 0, 0], ["Fe", "2b", 0.5, 0, 0]], "relaxed_in": "r²SCAN", "before_relaxation": {"source": "a calculated one from the Alexandria database", "space_group": "Cmmm", "cell": {"a": 5.951, "b": 8.519, "c": 4.167}, "sites": [["V", "4e", 0.25, 0.25, 0], ["V", "4h", 0.2552, 0, 0.5], ["V", "4j", 0, 0.2524, 0.5], ["Mo", "2a", 0, 0, 0], ["Fe", "2b", 0.5, 0, 0]]}}, "notes_on_the_results": {"notes": ["The magnetic order is undecided, since the lowest states are too close to rank with confidence."]}, "run_times": {"relaxation_and_ground_state": ["The learned potential PET-OMat, first guess at the structure, which DFT may not use (8 atoms): 9 s on 4 vCPUs (AMD EPYC).", "r²SCAN single point, 2 runs (8 atoms, spin-polarised): 31 s (90 k-points) and 2.4 min (420 k-points, light settings) on 4 vCPUs.", "r²SCAN relaxation, 4 runs (spin-polarised): from 14 s (8 atoms, 336 k-points, 10 steps) to 48 s (16 atoms, 432 k-points, 5 steps) on 16 vCPUs, summing to 2.4 min.", "r²SCAN single point, 23 runs (8 atoms, light settings): from 11 s to 59 s (both of those: 420 k-points, spin-polarised) on 4 vCPUs, summing to 11 min.", "r²SCAN single point, 27 runs (spin-polarised): from 6 s (8 atoms, 420 k-points, light settings) to 69 s (16 atoms, 256 k-points, light settings) on 16 vCPUs, summing to 12 min.", "r²SCAN single point with band energies (8 atoms, 864 k-points, bands at 346 k-points, spin-polarised): 23 s on 16 vCPUs (AMD EPYC).", "Together these used 5.0 vCPU-hours."]}}